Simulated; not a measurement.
{"formula": "ScPd3Ga3", "space_group": "R-3", "property": "optical response and colour of a metal", "method": {"name": "r²SCAN", "program": "dft", "known_error": "In our tests on 21 metals, its reflectance near 633 nm missed the measured one by 4 percentage points in the median, but by 19 to 28 in copper, TiN and AuAl₂, and in an earlier test by 38 in VN."}, "notes": ["The spectrum is that of independent particles, without local fields or spin–orbit coupling. The free electrons' damping isn't calculated, but taken as 0.1 eV. The transitions between bands are smeared by 0.1 eV, and their lifetimes, which would smooth peaks and dips, are left out.", "A reflectance is a flat surface's at normal incidence, and the colour is that of its mirror reflection in daylight. They and ε are means over polarisations. The film is free-standing and has that mean ε, and the sunlight is AM1.5G. The sphere is far smaller than the wavelength, and a value for a range is a mean over photon energy.", "The lowest plasmon is taken as the first energy at which ε₁ rises through zero with an ε₂ under 2, or under 5 if that zero is sharp. The strongest peak of energy loss can lie far higher. Over 8 eV ε₁ often grazes zero, so the plasmon can be many eV wide, and another zero could have counted. Its energy hasn't been tested against measurement."], "structure": {"cell": {"a": 6.769, "c": 17.444}, "sites": [["Sc", "6c", 0, 0, 0.1618], ["Pd", "18f", 0.0079, 0.253, 0.5661], ["Ga", "18f", 0.0187, 0.4092, 0.3791]], "relaxed_in": "r²SCAN", "starting_structure": "a calculated one from the Alexandria database"}, "values": {"unscreened_plasma_energy_of_free_electrons_eV": 2.99, "least_unscreened_plasma_energy_over_polarisations_eV": 2.91, "polarisation_of_plasmon_and_onset": "none, as they are those of the mean ε", "lowest_plasmon_eV": 12.15, "interband_onset_eV": null, "reflectance_percent": {"450 nm": 56, "550 nm": 58, "633 nm": 60, "650 nm": 60}, "permittivity_at_633_nm": {"ε1": -1.9, "ε2": 29}, "interband_ε2": {"0.5 eV": 41, "0.75 eV": 43, "1 eV": 39, "1.25 eV": 32, "1.5 eV": 36, "2 eV": 28, "3 eV": 15, "5 eV": 7.2}, "plasmonic_quality_−ε1/ε2_at_633_nm": 0.07, "colour_CIELAB": {"L*": 81, "a*": 2, "b*": 3, "C*": 3}, "sunlight_absorbed_by_an_opaque_piece_percent": 41, "daylight_through_a_10_nm_film_percent": 19, "width_of_hyperbolic_range_eV": 0.0, "absorption_of_a_small_sphere_in_water_um2_per_um3": {"400 to 700 nm": 14, "700 to 1350 nm": 3.7}, "mean_interband_ε2_from_800_to_2500_nm": 38}, "ground_state": {"method": "r²SCAN", "program": "dft", "energy_above_hull_meV_per_atom": 97, "magnetic_order": "none"}, "notes_on_the_results": {"notes": ["The free electrons' plasma energy is 2.99 eV (3.0 across c and 2.9 along c). The mean ε₁ first rises through zero at 0.44 eV, but with an ε₂ of 54 that is too damped to count as a plasmon. The lowest zero that is sharp, or has little loss, is the plasmon at 12.15 eV.", "The mean ε₂ of the transitions between bands is already over 1 at 0.3 eV, the lowest energy that is looked at, so no onset is given. A clear window, in which it stays under 1 just above the plasmon, is looked for only where the plasmon lies under 5 eV.", "The absorption of a small sphere of it in water has no strong, clear peak between 0.5 and 5 eV, but rises to 73 μm² per μm³ by 5 eV. The sphere's plasmon needs ε₁ near −3.5 and a small ε₂.", "From 1.60 eV to 1.94 eV, ε₁ is negative for one polarisation and positive for another, and that is the widest of several such stretches. But to count as hyperbolic it has to be larger in size than ε₂ in both, and no such range is 0.05 eV wide. Within that stretch it comes nearest at 1.76 eV, where ε is −3.7 + 30i across c and 11 + 34i along c."]}, "run_times": {"this_property": ["r²SCAN single point with independent-particle optics (14 atoms, 320 k-points, 215 bands, k·p interpolation between the k-points): 39 s on 16 vCPUs (AMD EPYC)."]}}